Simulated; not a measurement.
{"formula": "K4TlI5", "space_group": "I4/m", "property": "band gap under pressure", "method": {"name": "r²SCAN+rVV10, from cells of slightly less and more volume with the shape and atoms relaxed, at 0 K", "program": "dft", "known_error": "In our tests of r²SCAN on nine mostly stiff crystals without moments, the gap's dE/d ln V was on average 1.0 eV from the measured one and its dE/dP 7 meV per GPa, though a soft crystal's error per GPa can be many times that."}, "notes": ["The slopes leave out spin–orbit coupling, which can change them.", "The remaining notes are on the crystal's structure and ground state.", "Without spin–orbit coupling, the gap in r²SCAN+rVV10 of a halide of Tl or Pb is typically about 10% too narrow.", "With spin–orbit coupling a gap in r²SCAN+rVV10 is usually too narrow, so it needn't be nearer the real one than the gap without."], "structure": {"cell": {"a": 11.066, "c": 6.992}, "sites": [["K", "8h", 0.2006, 0.3991, 0], ["Tl", "2a", 0, 0, 0], ["I", "2b", 0, 0, 0.5], ["I", "8h", 0.0998, 0.6994, 0]], "relaxed_in": "r²SCAN+rVV10", "starting_structure": "a calculated one, made by putting other elements into a structure from the Materials Project or the Crystallography Open Database and relaxing it with the learned potential PET-OMat"}, "values": {"gap_slope_with_pressure_meV_per_GPa": -81.3, "gap_slope_with_log_volume_eV": 1.21, "least_direct_gap_slope_with_log_volume_eV": 1.17, "hydrostatic_bulk_modulus_GPa": 14.9}, "ground_state": {"method": "r²SCAN+rVV10", "program": "dft", "energy_above_hull_meV_per_atom": 4, "band_gap_eV": 3.73, "band_gap_with_spin_orbit_eV": 3.23, "magnetic_order": "none"}, "notes_on_the_results": {"notes": ["With 2% less and more volume (steps of 0.02 in ln V), and the shape and atoms relaxed, the pressure changes by +0.31 and −0.28 GPa, which is a bulk modulus of 14.9 GPa. Each 1% of volume changes a by 0.33% and c by 0.34%.", "The r²SCAN+rVV10 gap changes by −25 meV when squeezed and by +23 meV when stretched, so dE/d ln V is 1.21 eV and dE/dP is −81.3 meV per GPa.", "The least direct gap changes by −25 meV when squeezed and by +22 meV when stretched, so its dE/d ln V is 1.17 eV and its dE/dP is −78.6 meV per GPa."]}, "run_times": {"this_property": ["r²SCAN+rVV10 relaxation in a fixed cell, 5 runs (10 atoms, 96 k-points): from 7 s (1 step) to 15 s (2 steps) on 16 vCPUs (Intel Xeon), summing to 45 s.", "r²SCAN+rVV10 single point with band energies, 3 runs (10 atoms, bands at 34 k-points): from 7 s (24 k-points) to 9 s (32 k-points) on 16 vCPUs (Intel Xeon), summing to 23 s.", "Together these used 18 vCPU-minutes."]}}